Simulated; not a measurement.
{"formula": "Bi2(SO4)3", "space_group": "R-3", "property": "surface energy and band edges", "of": {"face": "(0 0 0 1)", "termination": "Bi, with 3 O at 0.65 Å beneath it as cut"}, "method": {"name": "r²SCAN on a slab, with HSE06 for the band edges that are marked so", "program": "dft", "known_error": "In our tests on ten faces, ionisation energies were on average 0.4 eV off in HSE06 and 0.8 in r²SCAN, and up to 1.1 and 1.7 too low (MgO), and seven faces' affinities 0.3 and 0.4 eV off on average, and up to 0.9 and 1.2; the surface energy is untested."}, "notes": ["The cut breaks 8.3 Bi–O (2.28 Å) bonds per nm², for the two new faces together.", "The slab is bare and stoichiometric. A learned potential (PET-OMat) chose its cut and starting positions, from which r²SCAN relaxed it, with its middle held. A reconstruction may have been missed.", "The remaining notes are on the crystal's structure and ground state.", "With spin–orbit coupling a gap in r²SCAN is usually too narrow, so it needn't be nearer the real one than the gap without."], "caution": "Some of these results are doubtful; see the notes after them.", "values": {"surface_energy_J_per_m2": 0.24, "ionisation_energy_eV": 7.65, "electron_affinity_eV": 2.6, "ionisation_energy_hse06_eV": 8.34, "electron_affinity_hse06_eV": 2.36, "gap_at_face_eV": 5.05, "tensile_surface_stress_averaged_over_directions_N_per_m": 0.3, "outer_atoms_move_out_from_slab_middle_A": {"Bi": -0.91}}, "structure": {"cell": {"a": 9.114, "c": 24.011}, "sites": [["Bi", "6c", 0, 0, 0.1417], ["Bi", "6c", 0, 0, 0.3501], ["S", "18f", 0.0068, 0.2849, 0.7489], ["O", "18f", 0.006, 0.787, 0.1949], ["O", "18f", 0.0263, 0.2213, 0.0848], ["O", "18f", 0.0662, 0.4971, 0.0619], ["O", "18f", 0.091, 0.2215, 0.7105]], "relaxed_in": "r²SCAN", "starting_structure": "a calculated one from the Alexandria database", "slab": {"atoms": 102, "thickness_A": 24.0, "surface_cell": {"a": 9.11, "b": 9.11, "gamma": 120.0}}}, "ground_state": {"method": "r²SCAN", "program": "dft", "energy_above_hull_meV_per_atom": 25, "magnetic_order": "none"}, "notes_on_the_results": {"notes": ["Relaxing moves O atoms by up to 2.0 Å, so the values are of a face that has rearranged, and may no longer end as it was cut.", "The values leave out spin–orbit coupling, which takes the crystal's gap from 5.05 to 3.77 eV, and can move both band edges.", "Another cut of this face gives 0.24 J/m².", "The remaining notes are on the crystal's structure and ground state.", "The crystal lies 25 meV per atom above another structure of this formula, one from the Materials Project in space group C2/c.", "Without spin–orbit coupling, a wide gap in r²SCAN of an oxide of Bi is typically within about 10% of the measured edge of absorption."]}, "run_times": {"this_property": ["The learned potential PET-OMat, first guess at the structure, which DFT may not use (34 atoms): 15 s on 4 vCPUs (AMD EPYC).", "The learned potential PET-OMat, screening and relaxations of candidate slabs, 4 runs: from 3.5 min (at most 128 atoms, 1 face) to 11 min (at most 128 atoms, 9 faces) on 16 vCPUs (AMD EPYC), summing to 31 min.", "r²SCAN relaxation in a fixed cell, 7 runs (4 k-points, cell with vacuum): from 27 s (68 atoms, 8 steps) to 2.4 min (102 atoms, 16 steps) on 16 vCPUs (AMD EPYC), summing to 6.3 min.", "r²SCAN single point, 12 runs: from 12 s (68 atoms, 4 k-points, cell with vacuum) to 54 s (102 atoms, 9 k-points, cell with vacuum) on 16 vCPUs (AMD EPYC), summing to 5.0 min.", "r²SCAN single point (34 atoms, 3×3×3 k-mesh): 17 s on 4 vCPUs (AMD EPYC).", "r²SCAN single point with band energies, 3 runs (102 atoms, 9 k-points, cell with vacuum): from 43 s (bands at 6 k-points) to 80 s (bands at 14 k-points) on 16 vCPUs (AMD EPYC), summing to 2.9 min.", "r²SCAN single point with band energies, 2 runs (34 atoms, bands at 1 k-point): 14 s (2×2×2 k-mesh) and 15 s (16 k-points) on 4 vCPUs (AMD EPYC).", "HSE06 single point with band energies (34 atoms, 2×2×2 k-mesh, bands at 1 k-point): 26 s on 16 vCPUs (AMD EPYC).", "HSE06 single point, 3 runs (68 atoms, 4 k-points, cell with vacuum): 55 s to 1.7 min each on 16 vCPUs (AMD EPYC), summing to 3.6 min.", "Together these used 13 vCPU-hours.", "These runs were for 4 cuts of its faces together."]}}